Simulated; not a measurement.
{"formula": "CeMgPN", "space_group": "R-3m", "property": "electric field gradients and quadrupole couplings", "method": {"name": "r²SCAN", "program": "dft", "known_error": "In our tests on 74 crystals, 83 quadrupole couplings of various elements lay typically 10% from the measured ones, and within 25% four times in five, though small ones can be far off."}, "notes": ["The gradients are for atoms at rest. Vzz is the tensor's principal value of largest size. A coupling is the size of eQVzz/h, for the isotope's tabulated quadrupole moment Q (Stone, IAEA, INDC(NDS)-0833, 2021).", "Spin–orbit coupling is left out, which can move the gradients at and beside Ce. In our tests it moved some heavy elements' by next to nothing, and Bi's in Bi₂Se₃ by over half."], "values": {"sites": {"Ce": {"Vzz_1e21_V_per_m2": -0.89, "asymmetry": 0.0}, "Mg": {"Vzz_1e21_V_per_m2": 1.05, "asymmetry": 0.0, "isotope": "25Mg", "quadrupole_coupling_size_MHz": 5.07, "highest_NQR_line_MHz": 1.52}, "P": {"Vzz_1e21_V_per_m2": 1.76, "asymmetry": 0.0}, "N": {"Vzz_1e21_V_per_m2": -0.64, "asymmetry": 0.0, "Vzz_axis": "along c (towards a neighbouring Ce)", "isotope": "14N", "quadrupole_coupling_size_MHz": 0.316, "highest_NQR_line_MHz": 0.237}}}, "structure": {"cell": {"a": 4.078, "c": 30.795}, "sites": [["Ce", "6c", 0, 0, 0.1224], ["Mg", "6c", 0, 0, 0.3021], ["P", "6c", 0, 0, 0.3894], ["N", "6c", 0, 0, 0.1941]], "relaxed_in": "r²SCAN", "starting_structure": "a calculated one, made by putting other elements into a structure from the Materials Project or the Crystallography Open Database and relaxing it with the learned potential PET-OMat"}, "ground_state": {"method": "r²SCAN", "program": "dft", "energy_above_hull_meV_per_atom": 55, "magnetic_order": "none"}, "notes_on_the_results": {"notes": ["By Löwdin's projections, N's p orbital along the axis of Vzz holds 1.33 electrons, and the two across it 1.32 each on average. These counts move charge from anions to cations, so they compare only between sites with like neighbours, and to about 0.03 electron. In our tests an imbalance of under 0.2 electron followed the gradient poorly.", "The remaining notes are on the crystal's structure and ground state.", "At its size, the gap in r²SCAN is typically 20 to 40% too narrow, by our tests, and can be under half the real one."]}, "run_times": {"this_property": ["r²SCAN single point with electric field gradients (8 atoms, 338 k-points): 30 s on 4 vCPUs (Intel Xeon).", "r²SCAN single point (8 atoms, 338 k-points): 28 s on 4 vCPUs (Intel Xeon).", "Together these used 3.9 vCPU-minutes."]}}